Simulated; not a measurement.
{"formula": "RbY(SeO3)Cl2", "space_group": "P-1", "property": "quasiparticle band gap", "method": {"name": "G₀W₀ from r²SCAN, without phonons or spin–orbit coupling, but for the values that name the coupling", "program": "dft", "known_error": "In our tests on 11 crystals to which it gave over 7 eV, G₀W₀ from r²SCAN missed the measured band gap by 0.45 eV on average and by up to 0.9, and was too wide in all five oxides and too narrow in three of four fluorides."}, "notes": ["For the gap with spin–orbit coupling, each band edge is moved as the coupling moves it in r²SCAN.", "Excitons absorb light below this gap: by some tens of meV in a covalent semiconductor, by up to several tenths of an eV in an oxide, and by 1 to 4 eV where molecular ions or separate groups, such as NO₂⁻ or VO₄³⁻, hold them.", "The DFT code gives the quasiparticle levels, and our own scripts extrapolate them in plane waves and k-points and interpolate them onto a denser mesh of k-points.", "Coordinates of k are in the reciprocal axes of the conventional cell."], "caution": "Some of these results are doubtful; see the notes after them.", "values": {"band_gap_eV": 7.79, "gap_type": "indirect", "valence_top_at": "zone-boundary point k = (0, 0.5, 0)", "conduction_bottom_at": "zone-boundary point k = (0.5, 0, 0.5)", "least_direct_gap_eV": 7.88, "least_direct_gap_at": "zone-boundary point k = (0, 0.5, 0)", "numerical_error_eV": 0.06, "quasiparticle_weight_at_valence_top": 0.8, "quasiparticle_weight_at_conduction_bottom": 0.83, "gap_between_the_same_states_in_r²SCAN_eV": 4.93, "gap_between_the_same_states_with_bare_exchange_eV": 13.7, "band_gap_with_spin_orbit_eV": 7.78, "least_direct_gap_with_spin_orbit_eV": 7.87}, "structure": {"cell": {"a": 6.585, "b": 6.991, "c": 8.833, "alpha": 80.98, "beta": 74.71, "gamma": 88.88}, "sites": [["Rb", "2i", 0.2349, 0.2188, 0.3847], ["Y", "2i", 0.1399, 0.7529, 0.9804], ["Se", "2i", 0.3689, 0.2601, 0.9117], ["Cl", "2i", 0.1048, 0.6875, 0.2889], ["Cl", "2i", 0.2438, 0.8293, 0.6654], ["O", "2i", 0.1829, 0.0765, 0.985], ["O", "2i", 0.1858, 0.4301, 0.9708], ["O", "2i", 0.4969, 0.7592, 0.9499]], "relaxed_in": "r²SCAN", "starting_structure": "a calculated one from the Materials Cloud three-dimensional crystals database, as copied in the data set Massive Atomic Diversity"}, "ground_state": {"method": "r²SCAN", "program": "dft", "energy_above_hull_meV_per_atom": 0, "band_gap_eV": 4.93, "magnetic_order": "none"}, "notes_on_the_results": {"notes": ["Those differ slightly, which adds to the error of any difference between the runs, and can by itself fail a check.", "On 16 k-points, with the screening and the empty bands cut off at 100 eV, G₀W₀'s gap is an unconverged 7.66 eV. Extrapolating the mesh, from 8 and 16 points, changes that by 0.00 eV. Extrapolating the basis, by runs with harder PAW files and cutoffs of up to 260 eV on a coarser mesh, and by a remainder that is fitted to higher cutoffs in small cells, changes it by +0.13 eV. The numerical error is about ±0.06 eV, mostly from the basis.", "Leaving out phonons usually makes so wide a gap wider than the real one, but G₀W₀ itself can fall short here, and the two errors then partly cancel: against measured gaps with the phonons' narrowing removed, G₀W₀ from r²SCAN was 0.3 eV too narrow in MgO and 0.9 in LiF.", "Spin–orbit coupling changes r²SCAN's gap by under 0.02 eV."]}, "run_times": {"this_property": ["G₀W₀@r²SCAN quasiparticle energies with their ground state, 2 runs (16 atoms, 947 bands, 100 eV screening cutoff): 23 s (8 k-points) and 86 s (16 k-points) on 16 vCPUs (Intel Xeon).", "G₀W₀@r²SCAN quasiparticle energies with their ground state (16 atoms, 2 k-points, 947 bands, 100 eV screening cutoff): 24 s on 4 vCPUs (Intel Xeon).", "G₀W₀@r²SCAN quasiparticle energies with their ground state (16 atoms, 2 k-points, 1,014 bands, 105 eV screening cutoff): 20 min on 4 vCPUs (Intel Xeon).", "G₀W₀@r²SCAN quasiparticle energies with their ground state, 2 runs (16 atoms, 2 k-points): 5.6 min (1,932 bands, 165 eV screening cutoff) and 47 min (3,755 bands, 260 eV screening cutoff) on 16 vCPUs (Intel Xeon).", "r²SCAN single point with band energies, 2 runs (16 atoms, 30 k-points): 14 s (bands at 6 k-points) and 21 s (bands at 1 k-point) on 4 vCPUs (Intel Xeon).", "r²SCAN+SOC single point with band energies (16 atoms, 30 k-points, with a search for the band edges over many further k-points): 26 s on 16 vCPUs (Intel Xeon).", "Together these used 16 vCPU-hours."]}}